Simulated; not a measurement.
{"formula": "Si2(CN2)N2", "space_group": "Aea2", "property": "point defect", "of": {"defect": "interstitial Fe"}, "method": {"name": "DD-RSH-CAM supercell at one k-point, with the atoms relaxed from where r²SCAN left them after a search in PBEsol, and corrected for its size, with r²SCAN's changes of energy in a larger supercell of 168 atoms", "program": "VASP 6.6.1, with our DFT code for the band gap and the permittivities, and pydefect 0.10.1 for the correction", "known_error": "Only four levels of V to Ni in semiconductors were checked, which were 0.5 eV from measured ones on average and up to 1.2; those tests had no larger supercell and no relaxation in the hybrid. This method failed a later check on impurities of many sorts, though it would have passed without the cases in Ge. It missed 6 of 24 measured levels, and we allowed at most a fifth. With each missed one put at a band edge, it was off by 19% of the gap on average, and a guess of mid-gap by 28%. That leaves out 82 more, which it hadn't settled or hadn't been run for. Of the 17 in hosts other than Ge it missed 3, and was off by 14%, against that guess's 25%."}, "notes": ["Charges from +4 to −4 were calculated, in a supercell of 84 atoms whose images lie 10.9 Å apart. There, at one mean-value k-point, away from Γ, VASP relaxed 73 defect structures with PBEsol, and then, with r²SCAN, the best at each charge that the defect held. A relaxation stops, often at its first step in the second functional, once it is predicted to gain under 4 meV more in the first or 8 meV in the second, and that gain is counted. One that runs out of steps may have up to 50 meV left. The size correction (after Kumagai and Oba) uses a static permittivity of 4.9 to 8.8 by axis.", "VASP then relaxed the perfect cell and eight of the defect's structures in DD-RSH-CAM, on the same lattice. The perfect cell's atoms moved by up to 0.06 Å, which gained 0.23 eV, and the defect's structures were given the same moves beforehand. The valence-band top is the perfect cell's highest level, moved by r²SCAN's step from its k-point to the true top. The gap of 7.46 eV is DD-RSH-CAM's by our DFT code on r²SCAN's structure, plus the 0.02 eV by which relaxing widened it at the cell's k-point. DD-RSH-CAM's share of exact exchange falls from 100% at short range to 30% at long range, which is the inverse of the crystal's electronic permittivity, and is half way between at 0.4 Å.", "Where Fe has a partly filled d or f shell, its levels are less sure, since its starting structures and spins come from semilocal functionals, and a hybrid too can misplace such a shell.", "Only its likeliest places were calculated, so a lower one may have been missed. Only the nearest neighbours are listed, so longer bonds may be left out.", "The remaining notes are on the crystal's structure and ground state.", "The gap in r²SCAN is typically 20 to 30% too narrow, by our tests."], "caution": "Some of these results are doubtful; see the notes after them.", "structure": {"cell": {"a": 5.469, "b": 13.925, "c": 4.85}, "sites": [["Si", "8b", 0.0971, 0.2023, 0], ["C", "4a", 0, 0, 0.0489], ["N", "8b", 0.0286, 0.0856, 0.0551], ["N", "8b", 0.1257, 0.2281, 0.6543]], "relaxed_in": "r²SCAN", "starting_structure": "a calculated one from the Materials Project"}, "values": {"host_band_gap_eV": 7.46, "stable_charges": [2, 1, -1, -2], "further_charges_may_be_stable": true, "transition_levels": [{"charges": "+2/+1", "above_valence_band_eV": 3.79, "below_conduction_band_eV": 3.67}, {"charges": "+1/-1", "above_valence_band_eV": 4.79, "below_conduction_band_eV": 2.67}, {"charges": "-1/-2", "above_valence_band_eV": 6.24, "below_conduction_band_eV": 1.22}], "capture_of_a_carrier": {"charge_before": 1, "captures": "hole", "zero_phonon_line_eV": 3.79, "relaxation_energy_eV": 2.38, "mean_phonon_energy_meV": 92, "huang_rhys_factor": 26.0, "classical_barrier_to_nonradiative_capture_eV": 0.21, "emission_peak_if_radiative_eV": 1.41, "emission_width_at_300_K_eV": 1.13}}, "ground_state": {"method": "r²SCAN", "program": "our DFT code", "energy_above_hull_meV_per_atom": 85, "magnetic_order": "none"}, "notes_on_the_results": {"notes": ["With r²SCAN, VASP also relaxed the states that are stable or nearly so in a larger supercell, of 168 atoms whose images lie 13.9 Å apart, and corrected them likewise. That changed their energies by −0.05 eV at +2, −0.07 eV at +1, −0.03 eV at 0, −0.03 eV at −1, −0.07 eV at −2 and −0.06 eV at −3. DD-RSH-CAM wasn't run in that cell, and its energies at those charges are given the same changes.", "As the Fermi level rises through the gap, the defect's charge goes from +2 to +1, then −1, then −2. (+2/+1) lies 3.79 eV above the valence-band top and 3.67 eV below the conduction-band bottom. (+1/−1) lies 4.79 eV above the valence-band top and 2.67 eV below the conduction-band bottom. It takes more than one electron at once, but there the charge 0 lies 0.09 eV higher, so near that a negative U isn't shown. (−1/−2) lies 6.24 eV above the valence-band top and 1.22 eV below the conduction-band bottom.", "Counting from the valence-band top, the study from r²SCAN's energies, in HSE06's gap of 5.8 eV, has (+2/+1) at 1.89 eV; (+1/0) at 3.09 eV; (0/−1) at 3.54 eV; (−1/−2) at 4.45 eV; (−2/−3) at 5.43 eV. That puts (+2/+1) 3.89 eV, (+1/0) 2.68 eV, (0/−1) 2.23 eV, (−1/−2) 1.32 eV and (−2/−3) 0.34 eV below HSE06's conduction-band bottom.", "At a charge of +2, with four unpaired electrons and 97% of the atoms' spin on one Fe, it has 5 N at 2.15 to 2.38 Å. At a charge of +1, with three unpaired electrons and 88% of the atoms' spin on one Fe, it has 4 N at 2.03 to 2.31 Å and 1 C at 2.17 Å. At a charge of −1, with three unpaired electrons and 86% of the atoms' spin on one Fe, it has 2 C at 2.02 to 2.13 Å and 3 N at 2.10 to 2.36 Å. At a charge of −2, with two unpaired electrons and 77% of the atoms' spin on one Fe, it has 3 C at 2.02 to 2.08 Å and 3 N at 2.18 to 2.31 Å.", "The defect's own relaxation in DD-RSH-CAM gained 0.18 eV at +3, 0.16 eV at +2, 0.32 eV at +1, 0.25 eV at 0, 0.70 eV at −1, 0.55 eV at −2, 0.30 eV at −3 and 0.61 eV at −4.", "At a charge of +1 the defect can capture a hole from the valence-band top, which frees 3.79 eV. The atoms then move, by 2.2 amu^½ Å in mass-weighted distance, and give 2.38 eV to phonons, so the emission peaks at 1.41 eV. Of that relaxation, 0.27 eV is the correction for the cell's size, mostly for the ions' polarisation beyond it. The motion and its forces are only those within the cell. By the forces that set off that motion, the phonons' mean energy is 92 meV, and so the Huang–Rhys factor is 26. That makes the band 1.10 eV wide at half its height in the cold, and 1.13 eV at 300 K. The two states' parabolas cross 0.21 eV up, which is the classical barrier to capture without light. Any error in DD-RSH-CAM's gap passes into these energies. Stiff modes rule the phonons' mean energy, so the Huang–Rhys factor is a lower bound. This isn't the light of a transition within Fe's own d or f shells, which wasn't calculated. This hybrid's light wasn't checked against measurement.", "In the study in r²SCAN, the last electron at a charge of −2 is bound hardly more deeply, if at all, than one that traps itself in the perfect crystal, which gains 1.38 eV with its self-interaction avoided. So it may belong or pass to the host, and that charge may not be stable.", "The functionals r²SCAN, HSE06 and DD-RSH-CAM agree that this defect can turn positive (a donor level) or negative (an acceptor level), but not on its charges: in r²SCAN and HSE06 it is stable at a charge of +2, +1, 0, −1, −2 and −3; in DD-RSH-CAM at +2, +1, −1 and −2. A level counts here however deep it is, and needn't dope the crystal. Further charges may be stable in DD-RSH-CAM. Of the levels that can be compared, (+2/+1) differs most: r²SCAN, HSE06 and DD-RSH-CAM put it 33%, 39% and 51% of the way up their gaps, and differ by 18% of the gap. These results aren't independent: each hybrid starts from r²SCAN's structures and spins and tries no other charge, and r²SCAN takes HSE06's band edges.", "Across a series of dopants between the atoms in this crystal, r²SCAN and HSE06 agree on the trend of the levels that both give as values. Among 5 dopants, 22 pairs of those levels have the same charges and lie at least 5% of the gap apart in some functional, and both put 22 of these pairs in the same order. That leaves out any level that one of them doesn't settle, on which they may agree less. DD-RSH-CAM has too few of those levels to be compared."]}, "run_times": {"this_property": ["Our DFT code, r²SCAN DFPT permittivity and Born charges with their ground state (14 atoms, 75 k-points, further k-points of its own for the field's response): 8 s on 16 vCPUs (AMD EPYC).", "Our DFT code, RPA@r²SCAN dielectric matrix at one q-point with its ground state (14 atoms, 6 k-points, 770 empty bands, 150 eV screening cutoff): 28 s on 16 vCPUs (AMD EPYC).", "Our DFT code, DD-RSH-CAM single point (14 atoms, 36 k-points): 24 s on 16 vCPUs (AMD EPYC).", "Our DFT code, DD-RSH-CAM's screened stand-in single point with band energies (14 atoms, 36 k-points, bands at 5 k-points): 42 s on 16 vCPUs (AMD EPYC).", "Our DFT code, r²SCAN single point (14 atoms, 75 k-points): 8 s on 4 vCPUs (AMD EPYC).", "Our DFT code, HSE06 single point with band energies (14 atoms, 36 k-points, bands at 5 k-points): 26 s on 16 vCPUs (AMD EPYC).", "Our DFT code, r²SCAN single point with band energies (14 atoms, 144 k-points, bands at 4 k-points): 12 s on 4 vCPUs (AMD EPYC).", "Our DFT code, r²SCAN DFPT Γ-point phonons, permittivity and Born charges with their ground state (14 atoms, 75 k-points, further k-points of its own for the field's response): 12 s on 16 vCPUs (AMD EPYC).", "pydefect, finite-size charge corrections, 88 runs: 2 to 4 s each on 4 vCPUs, summing to 3.8 min.", "Its runs, timed or not, include those on the perfect crystal, and the semilocal search for the defect's structures."]}}